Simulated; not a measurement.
{"property": "capture of carriers at a defect's level", "host": "rock-salt MgO", "formula": "MgO", "space_group": "Fm-3m", "defect": "a vacancy of O", "symbol": "v_O", "level": "(+1/0)", "series": ["Capture at the levels of v_O in rock-salt MgO", "Capture at the (+1/0) level of v_O in rock-salt MgO, alone and with a neighbouring defect", "Capture at the (+1/0) level of defects on a site of O in rock-salt MgO", "Capture at the (+1/0) level of a vacancy on an anion's site, in several hosts"], "method": "Every value is calculated by DFT, and not measured, in our plane-wave PAW DFT code. Each is under its method's name: the screened hybrid HSE06; DD-r²SCAN, which is r²SCAN with a share of 1/ε∞ = 0.333 of unscreened exact exchange; the middle-range hybrid HISS; or plain r²SCAN, whose gap is too narrow. The cell has 160 sites, on r²SCAN's lattice, with one mean-value k-point and smooth cutoffs centred on 510 eV (HSE06 and HISS) and 540 eV (DD-r²SCAN and r²SCAN). Each charge's start came from a search of many sites, shapes and spins in r²SCAN and HSE06, on an earlier build. HSE06 relaxed those starts. To find two states that a downhill path joins, one charge's structure is then given the other charge and relaxed. Each method relaxed both states at those spins, and followed each along the line through the minima, with closed shells kept unpolarised. Lower electronic states were searched for at both minima's structures, and not at the other points. The points take a looser SCF tolerance than the default, which moved a test's energy by under 0.2 meV. Where the carrier leaves its orbital on the defect, the difference of the two curves is extended as a straight line. Levels have Kumagai and Oba's correction (Phys. Rev. B 89, 195205), and count from that method's own band edges. The ions beyond the cell are added, as a second vibration that a point charge displaces, to the relaxation energies, Huang–Rhys factors, light, barriers and cross-sections. Cross-sections follow Alkauskas, Yan and Van de Walle (Phys. Rev. B 90, 075202), on each method's anharmonic curves. All take HSE06's electron–phonon coupling with the bands within 26 meV of the edge, uncorrected for the cell's charge, and a point charge's Sommerfeld factor at HSE06's harmonic mean mass. That analysis is by our own code. There is no spin–orbit coupling, dispersion term, vibrational entropy or narrowing of the gap by vibrations.", "lab_check": {"result": "This kind missed most of the marks that were set before it was compared with measurements. Only its levels passed. The figures are HSE06's, mostly for Si, Ge and GaN, and no gate oxide or silicon nitride was checked.", "levels": "Passed in HSE06 and DD-r²SCAN, and missed in the other two. 55 of 57 were found, and missed by 0.13 eV on average (10% of the gap), and by up to 0.67. DD-r²SCAN's missed by 0.13, HISS's by 0.18 and r²SCAN's by 0.28. Differences within a host missed by 0.14 eV, which is 90% of their mean size, though those over 0.2 eV had the right sign in 93% of pairs. The only three in oxides (Ga₂O₃ and ZnO) were all about 0.4 eV too shallow (34 to 71% of their depth). HSE06's gaps of GaN and AlN are 8% too narrow, and the other hybrids' 5 to 16% too wide. Oxides' gaps may be further off.", "relaxation_energies": "Missed. 20 were too large by 0.17 eV on average (53% of the measured mean), as an offset and not a factor, and the other hybrids' were larger still. In GaN about 0.07 eV of that comes from how the measured ones are defined. Changes within a host were good to 28%, and those over 0.1 eV had the right sign in 96% of pairs. Ten phonon energies were 37% too low, largely as they leave out the ions beyond the cell.", "light": "Missed. All 16 energies were too low, by 0.45 eV on average (17%; DD-r²SCAN's missed by 12% and HISS's by 11%) and by up to 1.3 in ZnO, though changes over 0.2 eV within a host all had the right sign. Ten widths in GaN were within 11% on average, but their order was unreliable.", "cross_sections": "Missed badly. 30 of 44 got a value. The 16 that release under three times their relaxation energy were off by a median factor of 10, and by up to 10⁵. The other 14 were off by a median factor of about 6,000, and by up to 10¹⁰ or more, nearly all too low, as were all 7 at attractive centres.", "barriers": "Missed. The cross-sections' own had a value for only 11, which missed by 0.02 eV on average, or as much as their size. Of the 16 classical barriers on the curves, 8 were under 0.1 eV, and the rest were 0.12 to 2.3 eV. So a high barrier or a small cross-section here doesn't show that the real capture is slow."}, "known_error": "A random sample, of 69 levels of 25 defects, was repeated in HSE06 in a cell about twice as large, at one k-point. In gaps over 2 eV the levels moved by 0.3% of the gap on average, the relaxation energies by 1.5% of their mean and the barriers by 5% of theirs. In narrower gaps those were 1.3%, 7% and 27%, the last mostly in a few cases. Cross-sections typically moved under twofold, but at worst by over 10⁵ (in Ge). By the later, fuller set of those repeats, about one in nine distances between the minima, and one in seven Huang–Rhys factors, moved by 10% or more. Searching 26 crossings in all coordinates changed their barriers by about 20% of their mean, and lowered 5 by over 0.1 eV. In a small cell, VASP's HSE06 repeated 172 sums of the two relaxation energies to 0.3% of their mean in the wider gaps, and to 0.5% in the narrower. In one more it ended in another electronic state, and was 55% higher. A barrier that rests on an extended curve is rough. Searching 61 defects again, with three times the random moves, found a lower state at 7 of their 183 stable charges (4%).", "definitions": "Q is the mass-weighted distance along the straight line from the higher charge's minimum (x = 0) to the lower's (x = 1). A charge's relaxation energy is its energy at the other's structure above its own minimum. Its phonon energy is from the cell's curvature along Q about that minimum, and its Huang–Rhys factor counts the phonons in its relaxation. A barrier on the curves is the least classical energy at which the two states meet, with the carrier at its band's edge. Tunnelling or a crossing off the line can make a real activation energy far lower, and a repulsive centre's field adds to it. Marcus's is (released − λ)²/4λ, for the mean relaxation energy λ, where the two are within twofold. A capture is inverted if it releases more than the final charge's relaxation energy. Light's energies are vertical ones, between the level and that band's edge. They're given where they lie in the gap and both charges keep the carrier on the defect, and don't show that it glows. A width is at half height, for a Gaussian. It takes one vibration along the line for all those in the cell, and so is narrower than they would give wherever soft and stiff ones both take part. A cross-section is for direct capture by many phonons alone, into one final structure, and is the coefficient over √(3kT/m), with the density-of-states mass. It leaves out capture through excited or hydrogen-like states, other vibrations, Auger capture and light, so a real one can be far larger. The carrier is taken to be in its band, though many oxides trap holes by themselves. A host's atom between the sites, with an empty site beside it, has sometimes just swung aside by about 1 Å, with its bonds whole. A small v is a vacancy.", "band_gap_eV": {"HSE06": 6.54, "DD-r²SCAN": 8.62, "HISS": 7.81, "r²SCAN": 5.69}, "level_above_valence_band_eV": {"HSE06": 3.77, "DD-r²SCAN": 5.02, "HISS": 4.51, "r²SCAN": 3.09}, "distance_between_the_minima_u½Å": {"HSE06": 1.32, "DD-r²SCAN": 1.32, "HISS": 1.33, "r²SCAN": 1.28}, "longest_move_of_an_atom_Å": {"HSE06": 0.09, "DD-r²SCAN": 0.09, "HISS": 0.09, "r²SCAN": 0.09}, "part_of_each_relaxation_energy_from_ions_beyond_the_cell_eV": 0.42, "states": [{"charge": 1, "net_spin_μB": 1, "structure_in_HSE06": "A 6-fold site of O is empty.", "relaxation_energy_eV": {"HSE06": 1.22, "DD-r²SCAN": 1.27, "HISS": 1.3, "r²SCAN": 1.18}, "phonon_energy_meV": {"HSE06": 62, "DD-r²SCAN": 64, "HISS": 64, "r²SCAN": 62}, "Huang_Rhys_factor": {"HSE06": 18.0, "DD-r²SCAN": 18.0, "HISS": 18.0, "r²SCAN": 17.0}}, {"charge": 0, "net_spin_μB": 0, "structure_in_HSE06": "A 6-fold site of O is empty.", "relaxation_energy_eV": {"HSE06": 1.2, "DD-r²SCAN": 1.26, "HISS": 1.28, "r²SCAN": 1.16}, "phonon_energy_meV": {"HSE06": 63, "DD-r²SCAN": 64, "HISS": 65, "r²SCAN": 63}, "Huang_Rhys_factor": {"HSE06": 17.0, "DD-r²SCAN": 18.0, "HISS": 18.0, "r²SCAN": 17.0}}], "electron_capture": {"reaction": "v_O(+1) + e⁻ → v_O(0)", "centre": "attractive", "energy_released_eV": {"HSE06": 2.77, "DD-r²SCAN": 3.61, "HISS": 3.3, "r²SCAN": 2.6}, "Marcus's_barrier_eV": {"HSE06": 0.5, "DD-r²SCAN": 1.08, "HISS": 0.78, "r²SCAN": 0.43}, "emitted_light_eV": {"HSE06": 1.56, "DD-r²SCAN": 2.35, "HISS": 2.02, "r²SCAN": 1.43}, "its_width_at_0_K_eV": {"HSE06": 0.68, "DD-r²SCAN": 0.7, "HISS": 0.71, "r²SCAN": 0.67}, "absorbed_light_that_frees_the_carrier_eV": {"HSE06": 3.99, "DD-r²SCAN": 4.88, "HISS": 4.59, "r²SCAN": 3.78}, "doubts_on_the_cross_section": "An attractive centre often captures much faster through its hydrogen-like states.", "direct_multiphonon_cross_section_at_300_K_cm²": {"HSE06": 5.2e-17, "DD-r²SCAN": 4.7e-21, "HISS": 5.3e-19, "r²SCAN": 1.7e-16}, "its_range_among_the_hybrids_in_decades": 4.0, "in_HSE06": {"coupling_eV_per_u½Å": 0.21, "coupling_taken_at": "v_O(0)", "Sommerfeld_factor_at_300_K": 9.9, "coefficient_at_300_K_cm³_per_s": 1e-09, "cross_section_cm²": {"150 K": 5e-17, "450 K": 1.1e-16}, "its_activation_energy_near_300_K_eV": 0.03}}, "hole_capture": {"reaction": "v_O(0) + h⁺ → v_O(+1)", "centre": "neutral", "energy_released_eV": {"HSE06": 3.77, "DD-r²SCAN": 5.02, "HISS": 4.51, "r²SCAN": 3.09}, "barrier_on_the_curves_eV": {"DD-r²SCAN": "over 2.5"}, "Marcus's_barrier_eV": {"HSE06": 1.35, "DD-r²SCAN": "over 2.5", "HISS": 2.02, "r²SCAN": 0.79}, "emitted_light_eV": {"HSE06": 2.55, "DD-r²SCAN": 3.74, "HISS": 3.22, "r²SCAN": 1.91}, "its_width_at_0_K_eV": {"HSE06": 0.7, "DD-r²SCAN": 0.72, "HISS": 0.72, "r²SCAN": 0.69}, "absorbed_light_that_frees_the_carrier_eV": {"HSE06": 4.98, "DD-r²SCAN": 6.27, "HISS": 5.79, "r²SCAN": 4.26}, "doubts_on_the_cross_section": "In HSE06 the capture releases over three times its relaxation energy, where one vibration gives far too little, and other routes usually take over. The coupling along the line is very weak, as it is where symmetry forbids it, so other vibrations, or a band just past the edge, may carry the capture.", "direct_multiphonon_cross_section_at_300_K_cm²": {"HSE06": "under 1e-24", "DD-r²SCAN": "under 1e-24", "HISS": "under 1e-24", "r²SCAN": 1.3e-24}, "in_HSE06": {"coupling_eV_per_u½Å": 0.0004, "coupling_taken_at": "v_O(+1)", "Sommerfeld_factor_at_300_K": 1.0}}, "agreement_between_methods": {"the_level_lies": {"in the gap's upper half": "HSE06, DD-r²SCAN, HISS and r²SCAN"}, "the_lower_barrier_on_the_curves_is": {"the electron's": "HSE06, DD-r²SCAN, HISS and r²SCAN"}, "the_electron's_capture_is": {"inverted": "HSE06, DD-r²SCAN, HISS and r²SCAN"}, "the_hole's_capture_is": {"inverted": "HSE06, DD-r²SCAN, HISS and r²SCAN"}, "range_of_λ_among_the_hybrids_as_percent_of_its_mean": 6}, "atoms_in_HSE06": {"orbital_that_takes_the_carrier": "By Löwdin's projections at x = 0.5 and one k-point, which can make like atoms differ, it has 12% on Mg1 (mostly s), 12% on Mg4 (mostly s), 11% on Mg2 (mostly s), 11% on Mg5 (mostly s), 11% on Mg3 (mostly s) and 11% on Mg6 (mostly s), and 2% on the half of the atoms that is furthest from the defect.", "bonds_and_near_distances_that_change_most_Å_from_+1_to_0": ["Mg5–Mg6 4.422 → 4.236", "Mg1–Mg4 4.419 → 4.236", "Mg2–Mg3 4.419 → 4.236", "O6–Mg6 2.013 → 2.088", "Mg5–O5 2.013 → 2.088", "O1–Mg4 2.013 → 2.088", "Mg1–O4 2.013 → 2.088", "Mg2–O3 2.013 → 2.088", "Mg3–O2 2.013 → 2.088"], "shortest_distances_between_a_vacancy's_neighbours_Å": ["Mg–Mg 3.12 → 3.00 (2.97 in the perfect crystal)", "Mg–Mg 3.12 → 3.00 (2.97 in the perfect crystal)", "Mg–Mg 3.12 → 3.00 (2.97 in the perfect crystal)", "Mg–Mg 3.12 → 3.00 (2.97 in the perfect crystal)", "Mg–Mg 3.13 → 3.00 (2.97 in the perfect crystal)", "Mg–Mg 3.13 → 3.00 (2.97 in the perfect crystal)"], "columns": "atom | place at x = 0, in Å from the defect's middle | move to x = 1, in Å | moments at x = 0 and 1, in μB | Bader charges likewise", "nearest_atoms": ["Mg1 | 0.00 0.00 -2.21 | 0.00 0.00 0.09 | 0.11 0.00 | 1.71 1.70", "Mg2 | -2.21 0.00 0.00 | 0.09 0.00 0.00 | 0.11 0.00 | 1.71 1.70", "Mg3 | 2.21 0.00 0.00 | -0.09 0.00 0.00 | 0.11 0.00 | 1.71 1.70", "Mg4 | 0.00 0.00 2.21 | 0.00 0.00 -0.09 | 0.11 0.00 | 1.71 1.70", "Mg5 | 0.00 -2.21 0.00 | 0.00 0.09 0.00 | 0.11 0.00 | 1.71 1.70", "Mg6 | 0.00 2.21 0.00 | 0.00 -0.09 0.00 | 0.11 0.00 | 1.71 1.70", "O1 | 0.00 0.00 4.22 | 0.00 0.00 -0.02 | 0.00 0.00 | -1.74 -1.74", "O2 | 4.22 0.00 0.00 | -0.02 0.00 0.00 | 0.00 0.00 | -1.74 -1.74", "O3 | -4.22 0.00 0.00 | 0.02 0.00 0.00 | 0.00 0.00 | -1.74 -1.74", "O4 | 0.00 0.00 -4.22 | 0.00 0.00 0.02 | 0.00 0.00 | -1.74 -1.74", "O5 | 0.00 -4.22 0.00 | 0.00 0.02 0.00 | 0.00 0.00 | -1.74 -1.74", "O6 | 0.00 4.22 0.00 | 0.00 -0.02 0.00 | 0.00 0.00 | -1.74 -1.74"], "Bader_electrons_on_no_atom_in_the_whole_cell": [0.6, 1.26]}, "curves_in_HSE06": {"columns": "x | Q in u½Å | the cell's energy in eV above its own minimum, of v_O(+1) | of v_O(0). Brackets mark a point that the curve leaves out, as one charge's electrons are changing their state there or before it, and a dash one that wasn't obtained.", "points": ["-1.82 | -2.39 | 2.594 | (5.347)", "-1.33 | -1.75 | 1.398 | 3.860", "-0.87 | -1.14 | 0.599 | 2.592", "-0.42 | -0.55 | 0.139 | 1.541", "0.00 | 0.00 | 0.000 | 0.783", "0.25 | 0.33 | 0.050 | 0.445", "0.50 | 0.66 | 0.200 | 0.200", "0.75 | 0.99 | 0.451 | 0.050", "1.00 | 1.32 | 0.802 | 0.000", "1.42 | 1.86 | 1.613 | 0.143", "1.85 | 2.44 | 2.758 | 0.604", "2.29 | 3.01 | 4.223 | 1.404", "2.75 | 3.62 | 6.059 | 2.604"]}, "host_crystal": {"primitive_cell_Å": ["2.1019 -2.1019 0.0000", "-2.1019 0.0000 -2.1019", "2.1019 2.1019 0.0000"], "supercell_matrix": [[1, 4, 5], [-1, -2, 3], [3, -2, -1]], "nearest_image_Å": 12.6, "means_over_directions_in_r²SCAN": {"optical_permittivity": 3.01, "static_permittivity": 9.8, "mean_longitudinal_optical_phonon_meV": 89}, "masses_of_one_band_and_valley_in_HSE06": {"electron": {"density_of_states": 0.36, "harmonic_mean": 0.36}, "hole": {"density_of_states": 2.3, "harmonic_mean": 0.86}}}, "run_times": ["HSE06 relaxation and search for lower electronic states in our DFT code, 3 runs (159 atoms): 19 to 31 s each on one H200.", "HSE06 in our DFT code: both charges' relaxations, the points of both curves, and the searches for lower electronic states (159 atoms): 143 s on one H200.", "HSE06 relaxation of the perfect supercell, and band edges in the primitive cell, in our DFT code (160 atoms): 14 s on one H200.", "HSE06 electron–phonon couplings with the band edges in our DFT code (159 atoms): 98 s on one H200.", "DD-r²SCAN in our DFT code: both charges' relaxations, the points of both curves, and the searches for lower electronic states (159 atoms): 214 s on one H200.", "DD-r²SCAN relaxation of the perfect supercell, and band edges in the primitive cell, in our DFT code (160 atoms): 20 s on one H200.", "HISS in our DFT code: both charges' relaxations, the points of both curves, and the searches for lower electronic states (159 atoms): 206 s on one H200.", "HISS relaxation of the perfect supercell, and band edges in the primitive cell, in our DFT code (160 atoms): 35 s on one H200.", "r²SCAN in our DFT code: both charges' relaxations, the points of both curves, and the searches for lower electronic states (159 atoms): 323 s on 32 vCPUs (AMD EPYC).", "r²SCAN relaxation of the perfect supercell, and band edges in the primitive cell, in our DFT code (160 atoms): 13 s on 32 vCPUs (AMD EPYC)."]}